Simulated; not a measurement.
{"material": "amorphous As₃₁Ge₂₈Se₂₅Te₁₆", "nominal_atomic_percent": {"As": 31.0, "Ge": 28.0, "Se": 25.0, "Te": 16.0}, "how_its_cells_were_made": "A learned potential (a NEP) cooled 6 melts of about 100 atoms (starting temperature 1200 K) at 0.7 K/ps, under 0.3 GPa, and another, PET-MAD, annealed them. VASP, in r²SCAN+rVV10 without spin, then relaxed each glass's atoms and volume at 0 K. The melts were cooled under a load, which was chosen to bring six trial glasses near their measured densities. So fast a quench leaves more disorder than a real glass has, and the composition may really crystallise or unmix.", "cell": "Number 1 of 6. One cell's values scatter about the glass's.", "atoms_in_the_cell": {"As": 30, "Ge": 27, "Se": 24, "Te": 16}, "structure": {"method": "A learned potential's quench, last relaxed in r²SCAN+rVV10 by our DFT code.", "cubic_cell_side_angstrom": 14.042, "positions_angstrom": {"As": [[11.54, 4.15, 7.31], [0.25, 10.45, 1.27], [12.63, 4.72, 11.25], [6.51, 6.47, 5.66], [1.18, 4.1, 8.2], [0.51, 0.2, 0.24], [7.67, 4.31, 5.92], [5.09, 3.71, 13.77], [2.76, 5.73, 4.87], [4.82, 10.22, 11.73], [13.49, 12.72, 1.81], [13.76, 2.54, 11.66], [6.38, 12.42, 1.55], [4.75, 12.5, 8.69], [2.33, 5.6, 11.74], [0.93, 12.4, 12.72], [6.13, 6.7, 1.46], [5.95, 4.28, 4.12], [7.41, 4.6, 2.08], [7.54, 10.41, 6.87], [13.13, 5.21, 8.88], [5.09, 10.36, 7.49], [10.44, 10.5, 13.8], [13.67, 13.22, 10.81], [3.19, 2.19, 13.98], [4.0, 5.47, 1.12], [1.43, 7.72, 4.14], [6.56, 9.42, 13.31], [6.46, 6.96, 13.05], [9.18, 5.86, 3.25]], "Ge": [[9.98, 8.49, 5.25], [12.13, 1.85, 7.95], [11.29, 10.33, 6.49], [5.18, 1.8, 4.38], [2.68, 11.29, 2.74], [12.91, 10.23, 10.2], [11.07, 4.22, 3.68], [13.49, 10.74, 5.3], [6.04, 12.11, 3.96], [12.64, 1.72, 13.72], [8.63, 9.77, 11.99], [12.66, 9.26, 13.81], [1.4, 3.67, 13.06], [11.05, 0.67, 4.04], [6.13, 12.01, 10.66], [6.08, 0.17, 7.5], [13.58, 7.53, 7.43], [12.41, 3.25, 1.65], [8.85, 6.46, 13.13], [3.26, 0.58, 2.08], [11.88, 14.03, 6.28], [6.49, 3.3, 7.88], [10.55, 3.59, 10.66], [11.16, 12.59, 1.03], [9.93, 7.03, 1.26], [3.98, 0.83, 12.11], [4.41, 4.31, 11.44]], "Se": [[9.65, 4.62, 8.7], [3.58, 2.37, 10.34], [4.57, 2.08, 7.05], [2.7, 13.1, 11.22], [13.14, 1.52, 3.25], [4.26, 11.65, 0.83], [11.69, 8.98, 8.58], [9.46, 2.36, 3.69], [3.83, 12.51, 4.59], [7.75, 1.42, 8.66], [12.96, 9.7, 3.18], [13.86, 8.75, 11.78], [2.95, 7.01, 13.56], [2.84, 2.21, 3.79], [9.79, 7.76, 11.35], [10.62, 12.42, 7.46], [11.03, 1.31, 10.02], [10.11, 12.6, 3.2], [0.48, 11.6, 9.18], [11.61, 11.93, 11.22], [0.48, 1.81, 8.1], [0.7, 4.92, 5.97], [12.02, 7.14, 5.55], [8.35, 11.24, 10.14]], "Te": [[9.11, 3.85, 12.84], [4.88, 8.73, 9.57], [8.23, 7.96, 7.46], [6.46, 0.03, 12.23], [7.53, 13.66, 5.43], [6.03, 0.98, 1.67], [3.45, 8.67, 2.79], [0.79, 4.31, 1.48], [1.56, 9.44, 6.16], [6.75, 9.67, 4.46], [9.15, 9.45, 1.76], [6.31, 5.12, 9.84], [0.22, 13.18, 5.6], [10.34, 0.48, 13.57], [4.21, 6.29, 6.98], [12.47, 6.88, 0.8]]}}, "density": {"method": "The volume that VASP's r²SCAN+rVV10 gave after the learned potential's quench.", "known_error": "It was about 4% under the measured density in 32 chalcogenide glasses and films.", "g_per_cm3": 4.88}, "thermal_conductivity": {"method": "Calculated by the harmonic theory of Allen and Feldman, in r²SCAN+rVV10 without spin, by our plane-wave PAW DFT code. That relaxed the cell's atoms again at its volume, to 0.003 eV/Å, and found its force constants by perturbation theory, at 300 eV and Γ. They were interpolated to 4×4×4 wavevectors. The long-ranged forces of the Born charges are left out in this cell, where the filled and empty levels at that k-point, which may be a defect's, lie within 0.5 eV, and the levels there are smeared by 0.05 eV. A mode's diffusivity sums its couplings to the others by the heat flux, and we gave that sum's delta function a Gaussian's standard deviation of 0.41 meV, which is four spacings of the lower half of the modes. The modes have Bose–Einstein statistics, and the structure is frozen at every temperature. Anharmonicity, the long free paths of sound waves, any electrons' heat and a film's interfaces are left out.", "known_error": "It usually reads low, and it failed its check on changes. For about 35 chalcogenide glasses and films at room temperature, it gave a median of about 0.75 of the measured value, and 0.6 to 1.15 for eight in ten. Most bulk selenides read about 0.7, as did Ge₂Sb₂Te₅, the best-measured film, while one laboratory's films and two Te-rich glasses mostly read high. It followed the changes among bulk Ge–Ga–Se glasses, but among like tellurides it did worse than assuming none. Other temperatures are unchecked, and many such glasses soften or crystallise below 600 K.", "at_300_k_w_per_m_k": 0.159, "along_x_y_and_z_at_300_k_w_per_m_k": [0.126, 0.18, 0.171], "by_temperature_w_per_m_k": {"100 K": 0.144, "150 K": 0.152, "200 K": 0.156, "250 K": 0.158, "300 K": 0.159, "400 K": 0.16, "500 K": 0.16, "600 K": 0.161}}, "run_times": ["r²SCAN+rVV10 relaxation, perturbation theory and Allen–Feldman sums in our DFT code (97 atoms): 951 s on 16 vCPUs (AMD EPYC)."]}